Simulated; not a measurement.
{"formula": "ZrIr2Cu", "space_group": "P4/mmm", "property": "relaxed structure and formation energy", "method": {"name": "r²SCAN", "program": "dft", "known_error": "On alloys and other crystals with few anions or none in our tests, it missed measured formation enthalpies by 0.05 eV per atom and volumes by 1.5% on average. Its competing phases and elements may have used any of our builds. Put on one zero, their energies agreed within 0.13 meV per atom in nine of ten, but about one magnetic run in fifty ended in another state."}, "notes": ["A learned potential took the relaxation's first steps, and DFT finished it. No distortion of lower symmetry was looked for, except any that an order of spins or orbitals brings, so the crystal may be unstable against one.", "The values with spin–orbit coupling rest on a further run, with no atom moved. All the others leave it out.", "The hull is built from a list of measured and predicted phases of these elements, in the same method. Most of those were relaxed by a learned potential and then loosely by DFT, which in a few left the potential's cell as it was.", "In our tests the cohesive energies of 22 transition metals missed by 0.4 eV per atom on average, and a compound carries its elements' errors in proportion.", "The states at the Fermi level are averaged over about 0.1 eV.", "The formation energy is relative to ω-Zr (lower in r²SCAN than its usual form), fcc Ir and fcc Cu.", "Our list of phases has no other structure of this formula, so none was compared."], "values": {"formation_energy_eV_per_atom": -0.592, "energy_above_hull_meV_per_atom": 55, "cohesive_energy_eV_per_atom": 6.55, "band_gap_eV": 0.0, "states_at_fermi_level_per_eV_per_atom": 0.81, "unenhanced_sommerfeld_coefficient_mJ_per_K2_per_mol_of_atoms": 1.9, "density_g_per_cm3": 14.89, "volume_Å3_per_atom": 15.03, "magnetic_order": "none", "formation_energy_with_spin_orbit_eV_per_atom": -0.583, "band_gap_with_spin_orbit_eV": 0.0, "states_at_fermi_level_with_spin_orbit_per_eV_per_atom": 0.85, "dimensions_of_bonding": 3, "is_polar": false, "nearest_neighbours_Å": {"Ir–Cu": 2.75, "Zr–Ir": 2.75}, "neighbours": {"Zr": "8 Ir at 2.75 Å and 4 Cu at 2.82 Å [cuboctahedron]", "Ir": "4 Zr at 2.75 Å, 4 Cu at 2.75 Å and 4 Ir at 2.82 Å [cuboctahedron]", "Cu": "8 Ir at 2.75 Å and 4 Zr at 2.82 Å [cuboctahedron]"}, "shortest_distances_of_other_pairs_Å": {"Zr–Zr": 3.77, "Cu–Cu": 3.77}, "lowest_mixture_of_other_formulas": [{"formula": "ZrIr2", "space_group": "I4_1/amd", "share_of_atoms": 0.75, "formation_energy_eV_per_atom": -0.863, "structure_is_from": "Alexandria"}, {"formula": "Cu", "share_of_atoms": 0.25}], "energy_above_that_mixture_meV_per_atom": 55}, "structure": {"cell": {"a": 3.995, "c": 3.768}, "sites": [["Zr", "1a", 0, 0, 0], ["Ir", "2e", 0, 0.5, 0.5], ["Cu", "1c", 0.5, 0.5, 0]], "relaxed_in": "r²SCAN", "before_relaxation": {"source": "a calculated one from the Alexandria database", "space_group": "P4/mmm", "cell": {"a": 4.014, "c": 3.834}, "sites": [["Zr", "1a", 0, 0, 0], ["Ir", "2e", 0, 0.5, 0.5], ["Cu", "1c", 0.5, 0.5, 0]]}}, "notes_on_the_results": {"notes": ["No lower state came from starting with parallel spins. The first, coarse run had moments, which died in the relaxation."]}, "run_times": {"relaxation_and_ground_state": ["The learned potential PET-MAD, first guess at the structure, which DFT may not use (4 atoms): 10 s on 4 vCPUs (AMD EPYC).", "r²SCAN single point, 4 runs (4 atoms): from 8 s (150 k-points, spin-polarised) to 14 s (588 k-points, spin-polarised, light settings) on 4 vCPUs (Intel Xeon), summing to 41 s.", "r²SCAN relaxation, 2 runs (4 atoms, 600 k-points, spin-polarised, 6 steps): 21 to 32 s each on 4 vCPUs (Intel Xeon).", "r²SCAN relaxation (4 atoms, 3,528 k-points, 4 steps): 7 s on 16 vCPUs (Intel Xeon).", "r²SCAN single point with band energies (4 atoms, 686 k-points, bands at 326 k-points): 27 s on 4 vCPUs (Intel Xeon).", "r²SCAN single point with density of states (4 atoms, 2,304 k-points): 21 s on 4 vCPUs (Intel Xeon).", "r²SCAN+SOC single point with density of states (4 atoms, 2,304 k-points): 20 s on 16 vCPUs (Intel Xeon).", "Together these used 17 vCPU-minutes."]}}